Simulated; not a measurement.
{"material": "amorphous Ni₄₀Pd₄₀P₂₀", "nominal_atomic_percent": {"Ni": 40.0, "P": 20.0, "Pd": 40.0}, "how_its_cells_were_made": "The learned potential PET-MAD-S 1.6 cooled 6 melts of about 100 atoms (starting temperature 1600 to 1800 K) at 17 to 19 K/ps, with its pressure corrected to DFT's, to 45% of their starting temperature, and then to 300 K in a few ps. VASP, in r²SCAN at one k-point, without spin, then relaxed each glass's atoms and volume at 0 K. So fast a quench leaves more disorder than a real glass has, and the composition may really crystallise or unmix.", "cell": "Number 4 of 6. One cell's values scatter about the glass's.", "atoms_in_the_cell": {"Ni": 40, "P": 20, "Pd": 40}, "structure": {"method": "A learned potential's quench, relaxed in r²SCAN by VASP.", "cubic_cell_side_angstrom": 10.88, "positions_angstrom": {"Ni": [[7.54, 6.23, 3.53], [10.3, 9.17, 6.84], [1.01, 4.17, 9.88], [2.11, 1.61, 2.76], [2.16, 3.44, 4.9], [3.21, 9.09, 1.4], [3.67, 7.12, 4.89], [9.32, 4.67, 10.13], [6.64, 10.4, 3.72], [9.42, 7.78, 8.74], [0.45, 5.5, 1.04], [10.21, 10.24, 9.19], [2.86, 5.74, 8.89], [8.48, 4.04, 3.83], [0.88, 2.07, 6.52], [0.59, 1.32, 0.77], [3.22, 3.41, 9.12], [8.65, 5.41, 7.66], [6.01, 7.93, 4.2], [8.93, 4.63, 1.62], [1.4, 5.75, 5.11], [1.98, 3.44, 1.12], [0.07, 5.96, 8.67], [4.6, 9.78, 5.08], [1.49, 4.21, 7.43], [8.65, 10.15, 5.11], [5.15, 5.73, 3.11], [10.83, 0.15, 3.0], [4.05, 6.73, 1.2], [1.06, 8.28, 8.43], [8.23, 7.78, 5.5], [0.5, 10.76, 5.37], [6.17, 5.17, 9.42], [10.27, 6.76, 6.33], [1.51, 8.08, 5.88], [4.85, 2.96, 5.37], [5.22, 3.67, 7.65], [3.48, 7.52, 7.34], [3.48, 5.09, 6.37], [9.59, 10.24, 0.78]], "P": [[0.4, 0.16, 7.49], [4.11, 8.04, 3.04], [6.68, 9.31, 5.75], [0.67, 1.81, 4.37], [4.93, 5.89, 7.8], [6.8, 4.42, 2.44], [2.53, 5.29, 0.21], [5.1, 1.0, 4.41], [1.54, 6.39, 7.18], [3.29, 8.99, 9.01], [8.23, 10.62, 10.01], [8.0, 6.35, 9.64], [10.61, 3.42, 0.65], [3.16, 2.9, 6.89], [3.34, 5.05, 4.11], [5.27, 2.78, 9.72], [8.47, 5.59, 5.45], [1.79, 10.63, 1.78], [8.64, 10.74, 2.87], [10.74, 8.52, 10.37]], "Pd": [[8.41, 8.47, 2.69], [7.55, 3.38, 6.08], [9.37, 7.03, 0.57], [5.82, 8.71, 1.72], [0.43, 8.59, 1.84], [0.24, 3.64, 3.03], [7.01, 3.08, 0.48], [6.81, 7.24, 7.72], [6.48, 0.86, 6.26], [2.49, 10.03, 7.05], [4.58, 4.32, 0.47], [7.95, 9.73, 7.75], [10.56, 8.6, 4.4], [2.34, 9.45, 3.87], [2.04, 6.53, 2.78], [5.18, 9.56, 7.65], [1.96, 7.47, 10.68], [10.17, 6.19, 3.37], [4.76, 7.37, 9.76], [9.4, 1.74, 10.1], [6.47, 0.85, 9.15], [2.99, 1.02, 5.2], [7.56, 3.23, 8.69], [1.22, 1.64, 9.07], [9.18, 1.18, 7.25], [3.99, 1.16, 8.11], [9.26, 1.67, 4.62], [7.21, 8.58, 10.26], [10.16, 3.45, 8.14], [4.44, 0.33, 2.34], [4.06, 3.22, 2.88], [6.71, 6.2, 0.9], [3.49, 1.63, 0.12], [9.1, 2.0, 1.93], [1.79, 10.23, 10.32], [4.71, 10.12, 10.43], [5.96, 5.61, 5.63], [6.69, 2.22, 3.3], [7.02, 0.25, 1.08], [10.36, 4.17, 5.59]]}}, "density": {"method": "The volume that VASP's r²SCAN gave after the learned potential's quench.", "known_error": "Against 31 measured amorphous metals it was 3% high on average, and its root-mean-square error in a change was 9%.", "g_per_cm3": 9.31}, "resistivity": {"method": "Calculated by the Kubo–Greenwood formula, in r²SCAN without spin, by our plane-wave PAW DFT code, at 500 eV on a shifted 3×3×3 mesh. The formula's delta function is broadened to a half-width of 0.1 eV at 1/e of its height. The conductivity is averaged over the axes. The structure is VASP's relaxed one, with no thermal motion, so the temperature enters only by the Fermi function. Spin–orbit coupling, localisation beyond the cell, and a real sample's impurities, voids and surfaces are left out.", "known_error": "It narrowly missed our bar on 93 measured amorphous metals with under 40% of Mn, Fe and Co. It was about 10% low on average, and the root-mean-square error of the logarithm was 26% (32% among films), against 53% for one constant. By a split made afterwards, the 71 that are based on transition metals give 21% against 28%, with 83% of clearly different pairs in the right order, where our bar is 85%. All ten that measure over 300 µΩ cm came out at 0.4 to 0.7 of that. Only one of the 93 held nitrogen, and none was a boride or phosphide of an early transition metal.", "cautions": ["Some of these results are doubtful; see the notes after them."], "at_300_k_microohm_cm": 125.0, "at_other_broadenings_microohm_cm": {"0.05 eV": 137.0, "0.2 eV": 125.0, "0.4 eV": 137.0}, "notes_on_the_results": {"cautions": ["In this cell, the program found no broadening at which the conductivity is level at 300 K.", "Among the checked alloys that were calculated at 100 to 200 µΩ cm, one constant did as well as this method (22%), so a small difference from another such alloy may not be real."]}}, "density_of_states": {"method": "Our sums over the same levels, in r²SCAN without spin, by our plane-wave PAW DFT code, each broadened by exp(−x²/s²) with s = 0.15 eV, and counting both spins.", "known_error": "It wasn't checked against measurements. A measured Sommerfeld coefficient is larger than the bare one, by the electrons' coupling to vibrations and spins.", "at_the_fermi_level_per_ev_and_atom": 0.61}, "run_times": ["r²SCAN ground state and Kubo–Greenwood sums in our DFT code (100 atoms): 241 s on 16 vCPUs (AMD EPYC)."]}